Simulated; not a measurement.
{"formula": "YCu", "space_group": "Pm-3m", "property": "electron–phonon coupling and superconductivity", "method": {"name": "Harmonic phonons and their coupling to the electrons by linear response in r²SCAN, without spin–orbit coupling, and then the isotropic Eliashberg equations, with an assumed μ* of 0.13, the conventional value (arXiv:cond-mat/9604124), which we take at the phonons' root mean square energy", "program": "dft", "known_error": "In our tests on 39 superconductors it gave 0.3 to 5.5 times the measured transition temperature, and typically 1.3 times, on 20 its λ was typically 1.5 times the value inferred from experiment, and a few metals that hardly superconduct, or don't, got transitions of up to 12 K."}, "notes": ["The mesh of phonons stands for a supercell 15 Å wide. The electrons' smearing of 0.4 eV, with which the phonons were calculated, can hide a weak charge-density wave. For the sums over the Fermi surface, the phonons and their coupling were interpolated onto a much denser mesh.", "Our own script gets the gap at 0 K, which is Δ and not 2Δ, from the isotropic transition by Mitrović's fit, the coherence length from that gap, and the penetration depth from λ and the plasma energy, as means over directions for a crystal without defects.", "The remaining notes are on the crystal's structure and ground state.", "A real form can lie above another if it is made at high pressure or temperature. DFT can also misrank two forms, as r²SCAN puts rutile above anatase, and hcp Co above bcc."], "caution": "Some of these results are doubtful; see the notes after them.", "values": {"electron_phonon_coupling_lambda": 0.42, "lambda_by_the_element_that_moves": {"Y": 0.18, "Cu": 0.25}, "three_lowest_branches_share_of_lambda_percent": 67, "most_strongly_coupled_share_of_the_zone_that_gives_half_of_lambda_percent": 32, "superconducting_temperature_K": 0.29, "superconducting_temperature_at_other_mu_star_K": {"0.10": 0.62, "0.16": 0.11}, "superconducting_temperature_anisotropic_K": 0.33, "superconducting_temperature_by_mcmillans_formula_K": 0.34, "superconducting_temperature_by_allen_and_dynes_formula_K": 0.34, "superconducting_gap_meV": 0.044, "london_penetration_depth_nm": 44, "coherence_length_nm": 2200, "sommerfeld_coefficient_with_phonon_enhancement_mJ_per_K2_per_mol_of_formula_units": 3.6, "states_of_both_spins_at_fermi_level_per_eV_per_atom": 0.53, "plasma_energy_eV": 5.4, "root_mean_square_fermi_speed_1e6_m_per_s": 0.65, "coupling_weighted_logarithmic_mean_phonon_energy_meV": 10, "coupling_weighted_root_mean_square_phonon_energy_meV": 12, "lambda_times_mean_square_phonon_energy_meV2": 67, "phonon_energy_below_which_half_of_lambda_lies_meV": 9.4, "highest_phonon_energy_meV": 21}, "measured": ["Measured: superconducting temperature 0.33 K (B2 (CsCl type))."], "structure": {"cell": {"a": 3.463}, "sites": [["Y", "1a", 0, 0, 0], ["Cu", "1b", 0.5, 0.5, 0.5]], "relaxed_in": "r²SCAN", "starting_structure": "a calculated one from the Materials Project"}, "ground_state": {"method": "r²SCAN", "program": "dft", "energy_above_hull_meV_per_atom": 21, "magnetic_order": "none"}, "notes_on_the_results": {"notes": ["The anisotropic transition temperature is from equations that let the gap vary over the Fermi surface, and follow the density of states away from the Fermi level. At a quarter of that temperature, the middle 90% of the states at the Fermi level have gaps of 0.035 to 0.059 meV, a spread of 50% of their mean. With a transition under 1 K, that spread is unsure, and isn't among the values.", "With an eighth of the points on the mesh for the Fermi surface, λ comes out within 1%, and the transition within 0.1 K. The full mesh's density of states is within 3% of the converged one. The phonons' own mesh wasn't refined. At q = (0.5, 0, 0) and q = (0.5, 0.5, 0) in the reciprocal axes of the cell that is given, where a distortion would double the primitive cell, the phonons are merely interpolated, so an instability there could be missed.", "The remaining notes are on the crystal's structure and ground state.", "The crystal lies 21 meV per atom above another structure of this formula, one from the Materials Project in space group Pnma."]}, "run_times": {"this_property": ["r²SCAN single point (2 atoms, 256 k-points): 4 s on 4 vCPUs (AMD EPYC).", "r²SCAN relaxation, 2 runs (2 atoms, 2 steps): 6 s (2,000 k-points) and 6 s (5,324 k-points) on 4 vCPUs (AMD EPYC).", "r²SCAN DFPT electron–phonon coupling with its ground state, Boltzmann resistivity and Eliashberg equations (2 atoms, 1,458 k-points, 54-point q-mesh, 27,648-point fine k- and q-mesh): 4.7 min on 16 vCPUs (AMD EPYC).", "Together these used 77 vCPU-minutes."]}}